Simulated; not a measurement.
{"formula": "MgZr2Cu6", "space_group": "P6/mmm", "property": "Bader charges", "method": {"name": "r²SCAN, with Bader's analysis of the density", "program": "our DFT code", "known_error": "In our tests on over 100 crystals, our DFT code's and VASP's mean charges of an element differed by 0.01 e in the median, and by about 0.3 e at most, in perchlorates, where our DFT code's match a calculation with all the electrons."}, "notes": ["A Bader charge is not an oxidation state: in a salt it's usually smaller, and in an alloy it also counts how the atoms share the space.", "Our own script averages the atoms' charges, and gives any maximum of the density on a bond between two like atoms of a non-metal or metalloid to those atoms.", "Electrons between the atoms, as in an electride, count as an atom's unless the density has a maximum there."], "structure": {"cell": {"a": 7.405, "c": 2.82}, "sites": [["Mg", "1a", 0, 0, 0], ["Zr", "2c", "1/3", "2/3", 0], ["Cu", "6k", 0.3294, 0, 0.5]], "relaxed_in": "r²SCAN", "starting_structure": "a calculated one from the Alexandria database"}, "values": {"mean_charges_e": {"Mg": 1.57, "Zr": 1.3, "Cu": -0.7}, "mean_basin_volumes_Å3": {"Mg": 5.9, "Zr": 14.4, "Cu": 16.5}}, "ground_state": {"method": "r²SCAN", "program": "our DFT code", "energy_above_hull_meV_per_atom": 109, "magnetic_order": "none"}, "run_times": {"this_property": ["Our DFT code, r²SCAN single point with Bader charges (9 atoms, 882 k-points): 35 s on 4 vCPUs (Intel Xeon)."]}}